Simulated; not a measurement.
{"title": "HF splitting its H–F bond over GaF and N, with H₂O as the proton's relay, on GaN(0001), with three F for every four top Ga atoms, at site 2", "sort": "a cation's further halogenation", "process": "chemical etching, by neutral molecules or atoms in a vacuum, with no ions, light or solvent", "equation": "*GaF + *N + HF(g) + H₂O(g) → *GaF–F + *N–H + H₂O(g), where F115 lies 3.1 Å from Ga92, in the path's own product, and is held by Ga91", "notation": "A star marks an atom that is bound to the rest of the solid, a dot a dangling bond, and (g) one molecule or atom in the gas. A cation is written with every halogen that touches it, shared ones included, and without its other anions, so that isn't its valence.", "surface": "GaN(0001), with three F for every four top Ga atoms.", "molecules": ["HF, hydrogen fluoride", "H₂O, water"], "series": [{"series": "A molecule parts over two of the surface's atoms (the etchant: HF; the surface: GaN(0001), with three F for every four top Ga atoms; the site: 2; the cation's halogens: F; the atoms to which its halves are drawn: Ga and N)", "what_changes": "the proton's relay", "here": "H₂O"}, {"series": "A molecule parts over two of the surface's atoms (the etchant: HF; the proton's relay: H₂O; the cation's halogens: F; the atoms to which its halves are drawn: a cation and N)", "what_changes": "the surface and its site", "here": "GaN(0001), with three F for every four top Ga atoms; site 2, Ga and N"}], "method": {"slab": "The slab was cut from the bulk crystal, with 4 bilayers, and H on three in four of the back's N atoms, which fills its bands. The lowest 2 bilayers and those H are held. The top's arrangement is the lowest in DFT of several that annealing with the learned potential PET-MAD-S proposed. For this record DFT relaxed all but the 57 held atoms of the slab's 114 (Ga₄₈N₄₈H₉F₉), in a periodic cell of 11.01 by 11.01 Å at 120° (1.05 nm²) that is 27.5 Å high.", "dft": "Plane-wave PAW DFT, with a cutoff of 570 eV (around which the plane waves fade out), a 2×2 mesh of k-points shifted from Γ by 0.5 and 0.5 of a step, Gaussian smearing of 0.01 eV and a dipole correction. Each gas is one molecule in a box, at the same cutoff. Structures were converged on r²SCAN+rVV10's own forces, to 0.03 eV/Å unless a doubt says otherwise, by our optimiser, in which a learned potential only chooses the next point. Each energy is then a single point with a search for lower electronic states, magnetic ones included. The values in HSE06-D3(BJ), rev-vdW-DF2, RPBE and ωB97M-V are such single points on r²SCAN+rVV10's structures, and not those methods' own minima or saddles. RPBE has no dispersion term, so can put a state that dispersion binds, as it does a large adsorbed molecule, far too high.", "search": "Paths were searched with the potential PET-MAD (PET-MAD-S 1.6, learned from r²SCAN without spin), with D3(BJ) added. From 3 choices of reacting atoms it relaxed 179 poses with the bonds half made, tried to climb from 26 of them to saddles, and drove the bonds from 16 other starts, and found 9 paths, repeats included. 4 of the lowest paths were then tried in DFT. The record gives one that runs downhill from the gas if there is one, and otherwise the lowest, preferring those without side reactions. Each saddle has a negative curvature in DFT, and was followed down on both sides. A lower path, or another reaction altogether, may exist. Any barrier between the gas and the path's start wasn't searched for in DFT. Beside those counts, a second search from 40 new starts, with another learned potential, offered DFT one further path. The lowest product was also sought by a second search, from new starts.", "zero_point_terms": "They are harmonic, from the vibrations of 13 atoms at and around the reacting bonds, with all the others held.", "warnings": "The optimiser's points go through the program's interface for dynamics, which can warn of a trajectory's energy whenever the search jumps to an unrelated structure. A real change of electronic state at a given structure shows against its single point, and is then listed as a doubt."}, "known_errors": ["This sort of step hasn't been checked against measurements. Where 17 saddles from the same search were set against experiments, mostly for small molecules on silicon and metals, r²SCAN+rVV10's energy from the gas was off by 0.38 eV on average (70% of their mean size), and too low in 16.", "In a random 44 steps with a whole barrier, a harder search from another seed moved that by a mean 0.04 eV (3%), and lowered no highest saddle by over 0.05 eV, but in two it found only a barrier 0.3 or 0.5 eV (5 or 48%) higher. Of eight with a partial or stray path, it lowered one by 1.05 eV (75% of those barriers' mean). Of 11 with no barrier, it gave a saddle in one. ", "Energies are electronic ones, extrapolated to no smearing, with no zero-point, thermal or entropy terms and no spin–orbit coupling. They hold for this slab and coverage, and the slab's size wasn't varied for this case."], "doubts": ["Some of these results are doubtful; see the notes after them."], "reacting_bonds": {"mechanism_searched": "The molecule's F goes to Ga. Its H goes to N. The proton goes by way of H₂O, which takes it and gives up one of its own.", "site_and_mechanism": "over two bonded atoms", "bonds_to_form": ["Ga92–F115", "O117–H116", "N79–H118"], "bonds_to_break": ["F115–H116", "O117–H118"], "bonds_free_to_break_or_stay": ["Ga92–N79"]}, "outcome": "One saddle was found on the path. The reacting atom loses a halogen on the way, so the path doesn't end in the named product.", "values": [{"quantity": "barrier, for a later part of the step, on a path to another product", "definition": "The energy of the saddle less that of the adsorbed complex. The path itself starts 0.11 eV above the latter, and no barrier between those two was calculated.", "eV": {"r²SCAN+rVV10": 2.37, "HSE06-D3(BJ)": 2.58, "rev-vdW-DF2": 2.32, "RPBE": 2.51, "ωB97M-V": 2.44}, "agreement": "The slab's 4 methods with dispersion span 0.26 eV, or 11% of r²SCAN+rVV10's value.", "zero_point_term_to_add_eV": {"r²SCAN+rVV10": -0.1}}, {"quantity": "saddle's energy from the gas, for a later part of the step, on a path to another product", "definition": "The energy of the saddle less that of the reactants apart. It's negative where the saddle lies below the gas's level.", "eV": {"r²SCAN+rVV10": -0.98, "HSE06-D3(BJ)": -0.57, "rev-vdW-DF2": -0.49, "RPBE": 0.7, "ωB97M-V": -0.69}, "agreement": "The slab's 4 methods with dispersion agree on the sign, and span 0.49 eV, or 50% of r²SCAN+rVV10's value. RPBE, without dispersion, has the opposite sign to r²SCAN+rVV10.", "zero_point_term_to_add_eV": {"r²SCAN+rVV10": 0.12}}, {"quantity": "reverse barrier, for a part of the step, with further reactions", "definition": "The energy of the saddle less that of the path's end. It isn't that of the equation as written, since other bonds have changed too (in the path's end, Ga92–F110 parted).", "eV": {"r²SCAN+rVV10": 1.37, "HSE06-D3(BJ)": 1.31, "rev-vdW-DF2": 1.24, "RPBE": 1.23, "ωB97M-V": 1.43}, "agreement": "The slab's 4 methods with dispersion span 0.19 eV, or 14% of r²SCAN+rVV10's value.", "zero_point_term_to_add_eV": {"r²SCAN+rVV10": -0.12}}, {"quantity": "adsorption energy", "definition": "The energy of the adsorbed complex less that of the reactants apart. It's negative where the gas binds, before it reacts. Only places near the reacting sites were searched.", "eV": {"r²SCAN+rVV10": -3.34, "HSE06-D3(BJ)": -3.15, "rev-vdW-DF2": -2.81, "RPBE": -1.81, "ωB97M-V": -3.13}, "agreement": "The slab's 4 methods with dispersion agree on the sign, and span 0.53 eV, or 16% of r²SCAN+rVV10's value. RPBE, without dispersion, has the same sign as r²SCAN+rVV10.", "zero_point_term_to_add_eV": {"r²SCAN+rVV10": 0.22}}, {"quantity": "reaction energy", "definition": "The energy of the products apart less that of the reactants apart. It's negative where the step releases energy. The surface after was relaxed from this path's end, and may not be in its lowest form.", "eV": null, "withheld_because": ["The surface after the step isn't the equation's product, since Ga92–F115 parted again as it relaxed."]}, {"quantity": "reaction energy before anything leaves, with further reactions", "definition": "The energy of the path's end less that of the reactants apart. It isn't that of the equation as written, since other bonds have changed too (in the path's end, Ga92–F110 parted).", "eV": {"r²SCAN+rVV10": -2.35, "HSE06-D3(BJ)": -1.88, "rev-vdW-DF2": -1.73, "RPBE": -0.53, "ωB97M-V": -2.11}, "agreement": "The slab's 4 methods with dispersion agree on the sign, and span 0.62 eV, or 26% of r²SCAN+rVV10's value. RPBE, without dispersion, has the same sign as r²SCAN+rVV10.", "zero_point_term_to_add_eV": {"r²SCAN+rVV10": 0.24}}, {"quantity": "desorption energy of what leaves, with further reactions", "definition": "The energy of the products apart less that of the path's end. It includes the surface's relaxation afterwards, and no barrier to it was searched for. It isn't that of the equation as written, since other bonds have changed too (in the path's end, Ga92–F110 parted).", "eV": null, "withheld_because": ["The surface after the step isn't the equation's product, since Ga92–F115 parted again as it relaxed."]}], "states": {"about": "All of these are r²SCAN+rVV10's, unless a key names another method. An atom's number is its place in the cell, and a bonded neighbour is any atom within about 1.3 times the sum of the covalent radii, which at a saddle can be a mere contact. Energies count from the surface before the step, with any arriving gas far away. An imaginary wavenumber is from DFT's curvature along a direction that the optimiser's model gave, so its size is a lower limit. Stiff vibrations are the harmonic ones above 1300 cm⁻¹, of the atoms around the reacting bonds alone. A slab's gap and edges are those of the whole thin slab at its k-points, surface states and underside included, so they aren't the material's own. Those points omit Γ, so they can overstate even the slab's gap, and serve only to compare states. Where a molecule has no bound empty level, its LUMO is a state of its box. The dipole is the whole cell's, and is positive where its positive end is on top.", "in_order": [{"state": "the surface before the step", "is": "a minimum", "lengths_Å": {"Ga92–N79": 1.97}, "bonded_neighbours_Å": {"N79": "Ga91 1.95, Ga92 1.97, Ga89 1.98, Ga67 1.99", "Ga92": "F110 1.77, N80 1.95, N83 1.97, N79 1.97"}, "bader_charges_e": {"N79": -1.61, "Ga92": 1.78}, "gap_eV": {"r²SCAN+rVV10": 2.93, "HSE06-D3(BJ)": 3.7}, "band_edges_from_the_vacuum_eV": {"r²SCAN+rVV10": {"highest_filled": -8.45, "lowest_empty": -5.52}, "HSE06-D3(BJ)": {"highest_filled": -9.04, "lowest_empty": -5.35}}, "dipole_e_Å": -2.35}, {"state": "the first arriving gas", "is": "a molecule of HF", "lengths_Å": {"F115–H116": 0.92}, "stiff_vibrations_per_cm": [4095], "bonded_neighbours_Å": {"F115": "H116 0.92", "H116": "F115 0.92"}, "bader_charges_e": {"F115": -0.72, "H116": 0.72}, "homo_lumo_gap_eV": {"r²SCAN+rVV10": 9.73, "HSE06-D3(BJ)": 10.74}}, {"state": "the second arriving gas", "is": "a molecule of H₂O", "lengths_Å": {"O117–H118": 0.96}, "stiff_vibrations_per_cm": [1643, 3811, 3912], "bonded_neighbours_Å": {"O117": "H118 0.96, H119 0.96", "H118": "O117 0.96"}, "bader_charges_e": {"O117": -1.14, "H118": 0.57}, "homo_lumo_gap_eV": {"r²SCAN+rVV10": 7.22, "HSE06-D3(BJ)": 7.97}}, {"state": "the adsorbed complex", "is": "a minimum off the path, the lowest that was found with the gas whole, which may lie at another site", "energy_eV": -3.34, "lengths_Å": {"O117–H116": 2.9, "F115–H116": 1.08, "O117–H118": 1.0, "F115–Ga95": 1.93, "O117–Ga91": 1.94}, "stiff_vibrations_per_cm": [1309, 1599, 1706, 3222, 3509], "bonded_neighbours_Å": {"Ga91": "N78 1.91, N82 1.92, N79 1.93, O117 1.94", "Ga95": "N73 1.93, N82 1.93, N83 1.96, F115 1.93", "F115": "H116 1.08, Ga95 1.93", "H116": "F115 1.08, F111 1.24", "O117": "H119 0.98, H118 1.00, Ga91 1.94", "H118": "O117 1.00"}, "bader_charges_e": {"Ga91": 1.74, "Ga95": 1.79, "F115": -0.74, "H116": 0.74, "O117": -1.24, "H118": 0.68, "sum over the atoms from the gas": 0.11}, "gap_eV": {"r²SCAN+rVV10": 2.98, "HSE06-D3(BJ)": 3.72}, "dipole_e_Å": -2.3, "other_bonds_since_the_reactants": "Ga85–F112, Ga85–F113, Ga87–F110, Ga91–O117, Ga92–F111, Ga93–F114, Ga94–F114, Ga95–F115 and 2 more formed, and Ga85–F109, Ga87–F106, Ga87–F107, Ga89–F108, Ga91–F112, Ga92–F110, Ga93–F111, Ga94–F113 and 2 more parted"}, {"state": "the path's start", "is": "a minimum", "energy_eV": -3.24, "lengths_Å": {"Ga92–F115": 3.82, "O117–H116": 2.93, "N79–H118": 2.91, "F115–H116": 1.13, "O117–H118": 0.99, "Ga92–N79": 1.95}, "other_bonds_since_the_reactants": "Ga85–F113, Ga87–F110, Ga91–O117, Ga92–F111, Ga93–F114, Ga95–F115, Ga96–F110 and F112–H116 formed, and Ga85–F109, Ga87–F107, Ga89–F108, Ga91–F112, Ga92–F110, Ga93–F111, Ga94–F113, Ga95–F113 and 1 more parted"}, {"state": "the saddle", "is": "a saddle", "energy_eV": -0.98, "lengths_Å": {"Ga92–F115": 2.09, "O117–H116": 1.58, "N79–H118": 1.44, "F115–H116": 0.97, "O117–H118": 1.11, "Ga92–N79": 1.91}, "angles_deg": {"H116–F115–Ga92": 109, "N79–Ga92–F115": 98, "F115–H116–O117": 148, "H118–O117–H116": 87, "O117–H118–N79": 160, "Ga92–N79–H118": 97}, "imaginary_wavenumber_per_cm": 499, "stiff_vibrations_per_cm": [1485, 1830, 3021, 3145], "bonded_neighbours_Å": {"N79": "Ga92 1.91, Ga89 2.00, Ga67 2.00", "Ga92": "N80 1.90, N79 1.91, N83 1.91, F115 2.09", "F115": "H116 0.97, Ga92 2.09", "H116": "F115 0.97", "O117": "H119 1.00, H118 1.11, Ga91 1.98", "H118": "O117 1.11"}, "bader_charges_e": {"N79": -1.64, "Ga92": 1.74, "F115": -0.75, "H116": 0.75, "O117": -1.26, "H118": 0.57}, "gap_eV": {"r²SCAN+rVV10": 2.96, "HSE06-D3(BJ)": 3.71}, "dipole_e_Å": -1.88, "other_bonds_since_the_reactants": "Ga85–F113, Ga86–F107, Ga86–F109, Ga87–F110, Ga89–F111, Ga91–O117, Ga94–F114 and Ga95–F106 formed, and N79–Ga91, Ga85–F109, Ga87–F107, Ga89–F108, Ga92–F110 and Ga95–F113 parted"}, {"state": "the path's end", "is": "a minimum", "energy_eV": -2.35, "lengths_Å": {"Ga92–F115": 1.83, "O117–H116": 1.01, "N79–H118": 1.01, "F115–H116": 1.48, "O117–H118": 2.45, "Ga92–N79": 1.96}, "stiff_vibrations_per_cm": [1474, 2879, 3218, 3522], "bonded_neighbours_Å": {"N79": "H118 1.01, Ga67 1.96, Ga92 1.96, Ga89 1.99", "Ga92": "F115 1.83, N80 1.92, N83 1.93, N79 1.96", "F115": "Ga92 1.83", "H116": "O117 1.01", "O117": "H119 0.99, H116 1.01, Ga91 1.89", "H118": "N79 1.01"}, "bader_charges_e": {"N79": -1.44, "Ga92": 1.85, "F115": -0.76, "H116": 0.7, "O117": -1.28, "H118": 0.29}, "gap_eV": {"r²SCAN+rVV10": 2.96, "HSE06-D3(BJ)": 3.73}, "dipole_e_Å": -1.89, "other_bonds_since_the_reactants": "Ga85–F113, Ga86–F107, Ga86–F109, Ga87–F110, Ga89–F111, Ga91–O117, Ga94–F114, Ga95–F106 and 1 more formed, and N79–Ga91, Ga85–F109, Ga87–F107, Ga89–F108, Ga92–F110 and Ga95–F113 parted"}, {"state": "the surface after the step", "is": "a minimum", "lengths_Å": {"Ga92–F115": 3.1, "N79–H118": 1.01, "Ga92–N79": 1.94}, "stiff_vibrations_per_cm": [3596], "bonded_neighbours_Å": {"N79": "H118 1.01, Ga92 1.94, Ga67 1.97, Ga89 1.97", "Ga92": "N80 1.89, N83 1.93, N79 1.94, F110 1.93", "F115": "Ga91 1.78", "H118": "N79 1.01"}, "bader_charges_e": {"N79": -1.44, "Ga92": 1.82, "F115": -0.74, "H118": 0.36}, "gap_eV": {"r²SCAN+rVV10": 2.95, "HSE06-D3(BJ)": 3.72}, "band_edges_from_the_vacuum_eV": {"r²SCAN+rVV10": {"highest_filled": -8.12, "lowest_empty": -5.17}, "HSE06-D3(BJ)": {"highest_filled": -8.72, "lowest_empty": -5.0}}, "dipole_e_Å": -2.15, "other_bonds_since_the_reactants": "Ga85–F113, Ga86–F107, Ga86–F109, Ga87–F110, Ga89–F111, Ga91–F115, Ga94–F114 and Ga95–F106 formed, and N79–Ga91, Ga85–F109, Ga86–F106, Ga87–F107, Ga89–F108 and Ga95–F113 parted"}, {"state": "the leaving gas", "is": "a molecule of H₂O", "lengths_Å": {"O117–H116": 0.96}, "stiff_vibrations_per_cm": [1642, 3814, 3914], "bonded_neighbours_Å": {"H116": "O117 0.96", "O117": "H119 0.96, H116 0.96"}, "bader_charges_e": {"H116": 0.57, "O117": -1.14}, "homo_lumo_gap_eV": {"r²SCAN+rVV10": 7.22, "HSE06-D3(BJ)": 7.97}}]}, "structures": {"about": "Positions in Å of the reacting groups and the atoms that hold them, with the vacuum along +z. The minima and saddles are r²SCAN+rVV10's. The slab is periodic in its plane, so two bonded atoms may be printed a cell apart.", "the path's start": "Ga67 3.65 6.35 12.77; N79 3.63 6.33 14.69; N80 3.67 9.43 14.68; N83 6.40 7.91 14.73; Ga89 1.81 6.38 15.38; Ga91 4.58 4.77 15.30; Ga92 4.58 7.89 15.37; Ga95 7.36 6.38 15.37; F111 4.67 7.35 17.09; F112 7.19 3.59 17.18; F115 7.26 5.87 17.20; H116 7.24 4.75 17.30; O117 4.31 4.80 17.22; H118 4.26 5.76 17.48; H119 3.46 4.35 17.45", "the saddle": "Ga67 3.63 6.32 12.87; N79 3.53 6.35 14.86; N80 3.70 9.51 14.70; N83 6.38 7.92 14.73; Ga89 1.60 6.53 15.34; Ga91 4.89 4.36 15.57; Ga92 4.55 7.91 15.28; Ga95 7.48 6.45 15.32; F111 2.38 8.22 16.72; F112 5.95 3.26 16.83; F115 5.00 7.46 17.27; H116 4.56 6.63 17.52; O117 3.95 5.24 17.07; H118 3.56 5.78 16.18; H119 3.24 4.61 17.40", "the path's end": "Ga67 3.62 6.37 12.76; N79 3.43 6.48 14.70; N80 3.72 9.46 14.71; N83 6.36 7.88 14.67; Ga89 1.57 6.58 15.40; Ga91 5.06 4.14 15.84; Ga92 4.58 7.90 15.41; Ga95 7.45 6.43 15.34; F111 2.31 8.11 16.68; F112 6.18 3.11 16.97; F115 4.93 7.17 17.06; H116 4.27 5.89 17.42; O117 4.14 4.89 17.31; H118 3.72 5.55 15.00; H119 3.24 4.50 17.49"}, "notes_on_the_results": {"doubts": ["The slab is undoped, so the field of the crystal's spontaneous polarisation isn't screened by carriers. In the pattern that was calculated for this cell, two F in three lean into uneven bridges.", "By the adsorbed complex, Ga85–F113 formed too. The equation doesn't show that, and the energies include it.", "By the saddle, Ga86–F107 formed too. The equation doesn't show that, and the energies include it.", "By the path's end, Ga92–F110 parted too. The equation doesn't show that, and the energies include it.", "Another proposed path, which might be lower, came to nothing in DFT. It reacted in another way first.", "One of the potential's lowest adsorbed complexes reacted as DFT relaxed it, by this step or another, so there may be a way with no barrier.", "By the path's start F107, F108, F109, F110, F111, F112, F113 and F114 have already moved by over 1 Å, with Ga85–F113, Ga87–F110, Ga92–F111, Ga93–F114 and Ga96–F110 formed, and Ga85–F109, Ga87–F107, Ga89–F108, Ga91–F112, Ga92–F110, Ga93–F111, Ga94–F113 and Ga95–F113 parted. No saddle was located for that, and one may lie higher.", "In the adsorbed complex, from which the barrier counts, the gas is bonded to Ga91 and Ga95 and not to the reacting site. It binds there by 3.34 eV in r²SCAN+rVV10, so much of that value may be its release, and not the reaction's own barrier."]}, "run_times": ["search for the step's paths with the learned potential PET-MAD and D3(BJ) (119 atoms): 4,397 s on 16 vCPUs (AMD EPYC).", "starts for a second search with the learned potential PET-MAD and D3(BJ) (119 atoms): 249 s on 8 vCPUs (Intel Xeon).", "searches for saddles and their ends with a learned potential, and not DFT (119 atoms): 79 s on one shared H100.", "single points on a second search's paths with the learned potential PET-MAD and D3(BJ) (119 atoms): 155 s on 4 vCPUs (AMD EPYC).", "r²SCAN+rVV10 relaxation, with the learned potential PET-MAD choosing the steps, 10 runs (114 to 119 atoms): 88 to 564 s each on 16 vCPUs (AMD EPYC, Intel Xeon).", "r²SCAN+rVV10 single point, with a search for lower electronic states, 13 runs (114 to 119 atoms): 151 to 258 s each on 16 vCPUs (AMD EPYC, Intel Xeon, Intel Xeon 6975P-C).", "r²SCAN+rVV10 relaxation of a molecule in the DFT code, with the learned potential PET-MAD choosing the steps, 3 runs (2 to 3 atoms): 11 to 27 s each on 8 vCPUs (AMD EPYC).", "r²SCAN+rVV10 single point of a molecule in the DFT code, with a search for lower electronic states, 3 runs (2 to 3 atoms): 12 to 22 s each on 8 vCPUs (AMD EPYC).", "r²SCAN+rVV10 search for saddles and their ends in the DFT code, with the learned potential PET-MAD choosing the steps (119 atoms): 4,975 s on 16 vCPUs (Intel Xeon).", "search for the lowest product with the learned potential PET-MAD and D3(BJ), 2 runs (116 to 119 atoms): 347 to 427 s each on 16 vCPUs (AMD EPYC).", "first guesses at the step's saddles with the learned potential PET-MAD and D3(BJ) (116 atoms): 208 s on 16 vCPUs (Intel Xeon).", "relaxations with a learned potential, and not DFT (116 atoms): 56 s on one shared H100.", "checks of the proposed structures with the learned potential PET-MAD and D3(BJ) (116 atoms): 21 s on 8 vCPUs (AMD EPYC).", "rev-vdW-DF2 single point of a molecule in the DFT code, with a search for lower electronic states, 3 runs (2 to 3 atoms): 9 to 22 s each on 8 vCPUs (AMD EPYC).", "RPBE single point of a molecule in the DFT code, with a search for lower electronic states, 3 runs (2 to 3 atoms): 6 to 12 s each on 8 vCPUs (AMD EPYC).", "HSE06-D3(BJ) single point of a molecule in the DFT code, with a search for lower electronic states, 3 runs (2 to 3 atoms): 12 to 24 s each on 8 vCPUs (AMD EPYC, Intel Xeon).", "ωB97M-V single point of a molecule in the DFT code, with a search for lower electronic states, 3 runs (2 to 3 atoms): 30 to 50 s each on 8 vCPUs (AMD EPYC).", "rev-vdW-DF2 single point, with a search for lower electronic states (114 atoms): 102 s on 16 vCPUs (AMD EPYC).", "RPBE single point, with a search for lower electronic states (114 atoms): 94 s on 16 vCPUs (AMD EPYC).", "HSE06-D3(BJ) single point, with a search for lower electronic states (114 atoms): 951 s on 16 vCPUs (AMD EPYC).", "ωB97M-V single point, with a search for lower electronic states (114 atoms): 5,203 s on 16 vCPUs (AMD EPYC 9755).", "rev-vdW-DF2 single points on 4 structures in the DFT code, with a search for lower electronic states (119 atoms): 1,327 s on 16 vCPUs (Intel Xeon).", "RPBE single points on 4 structures in the DFT code, with a search for lower electronic states (119 atoms): 1,039 s on 16 vCPUs (Intel Xeon).", "HSE06-D3(BJ) single points on 4 structures in the DFT code, with a search for lower electronic states (119 atoms): 3,329 s on 16 vCPUs (AMD EPYC).", "ωB97M-V single points on 4 structures in the DFT code, with a search for lower electronic states (119 atoms): 9,706 s on 16 vCPUs (AMD EPYC).", "r²SCAN+rVV10 force constants by finite differences in the DFT code, 5 runs (114 to 119 atoms): 975 to 3,180 s each on 16 vCPUs (AMD EPYC, Intel Xeon).", "r²SCAN+rVV10 force constants by finite differences in the DFT code, 3 runs (2 to 3 atoms): 25 to 58 s each on 8 vCPUs (AMD EPYC)."]}